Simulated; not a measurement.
{"material": "amorphous BeSiO₃ on 4H-SiC", "family": "amorphous insulators on GaN and silicon carbide", "design": {"channel": "4H-SiC", "host": "Be", "guest": "Si", "share": 0.5, "nitrogen": 0}, "what": "one periodic stack of amorphous BeSiO₃ and 4H-SiC(0001), with two interfaces", "formula": "Be24C120H24O84Si144", "method": "Quenched from the melt with the learned potential PET-MAD, and partly relaxed in r²SCAN with the channel's inner planes held. The barriers use this stack's line-up, HSE06 edges for the channel, and dielectric-dependent PBE0 edges for the vibrating glass. The channel is two mirrored halves, whose backs are capped with hydrogen and face each other across a gap.", "check_against_measurements": {"summary": "Barriers for holes were compared with 18 photoemission values from three groups, mostly of simple oxides on GaN. A change of insulator within one group's values was 0.63 eV off, against 1.03 eV for predicting no change, but among the metal oxides alone it was hardly better than predicting no change. Barriers for electrons failed the same check (1.6 eV off, no better than no change), and oxynitrides, the interface's own dipole and the other properties are unchecked.", "properties": {"barrier for holes": {"bar": "missed, with an error in a change of 0.63 eV, where 0.5 was allowed and predicting no change gives 1.03", "least_change_taken_as_resolved": "0.65 eV"}}, "failed": {"barrier for electrons": "an error in a change of 1.63 eV, against a bar of 0.50 and 1.60 for predicting no change"}}, "known_limit": "Against 12 measured cases on GaN and SiC, ten of this method's conduction edges were within about 0.8 eV, as often high as low. MgO's was about 3 eV too low, and that of an oxide of Al and Ti 1.5 eV too high. So a change in the barrier for electrons between insulators was no better than predicting none.", "caveats": ["By our own rule, a cell is partly crystallised if its cations' strongest Bragg peak is over half a perfect crystal's. Glassy ones have 0.15 to 0.4 of it, and some lie between.", "The hybrid's gaps of these glasses can miss those of real films by about 2 eV either way. Silica's is 9.9 eV against a measured 8.9 (Afanas'ev and Stesmans, 2000), and MgO's barriers on GaN are 2.3 eV for holes and 0.1 for electrons, against a measured 1.2 and 2.8 (Supardan and colleagues, 2019)."], "against_photoemission": "This very pair wasn't compared. In the check's SiO₂ on 4H-SiC, the insulator's conduction edge over the channel's valence edge is 0.13 eV above one group's measured value, and the barrier for holes is 0.88 eV above one group's measured value. This design may miss by another amount.", "quench_ps": 14.1, "partly_crystallised": false, "strongest_bragg_peak_of_the_cations": 0.154, "barriers_ev": {"electrons": 2.605, "holes": 3.241}, "r2scan_gap_at_one_k_point_ev": 2.062, "largest_force_left_ev_angstrom": 0.11, "structure_from_learned_potential": {"lattice_angstrom": [[9.228, 5.328, 0.0], [-9.228, 5.328, 0.0], [0.0, 0.0, 45.528]], "sites_fractional": [["Si", 0.0063, 0.5102, 0.6045], ["Si", 0.1724, 0.8355, 0.5996], ["Si", 0.0034, 0.0043, 0.5993], ["Si", 0.1705, 0.3322, 0.6024], ["Si", 0.3311, 0.6667, 0.602], ["Si", 0.3295, 0.1595, 0.6039], ["Si", 0.4978, 0.501, 0.6014], ["Si", 0.6574, 0.8279, 0.6025], ["Si", 0.5009, 0.0018, 0.6014], ["Si", 0.6718, 0.3395, 0.6028], ["Si", 0.8378, 0.6787, 0.6035], ["Si", 0.8339, 0.1688, 0.5962], ["C", 0.1676, 0.6669, 0.5871], ["C", 0.3372, 0.0019, 0.5869], ["C", 0.1691, 0.1688, 0.5873], ["C", 0.3303, 0.5001, 0.5875], ["C", 0.4979, 0.8338, 0.5878], ["C", 0.4994, 0.3316, 0.59], ["C", 0.6687, 0.6692, 0.5882], ["C", 0.829, 0.9984, 0.5886], ["C", 0.6684, 0.1704, 0.5878], ["C", 0.8381, 0.5086, 0.5901], ["C", 0.0037, 0.8371, 0.5874], ["C", 0.0018, 0.3374, 0.5902], ["Si", 0.1668, 0.6664, 0.5464], ["Si", 0.334, 0.0004, 0.5463], ["Si", 0.1683, 0.1675, 0.5464], ["Si", 0.3326, 0.4999, 0.5466], ["Si", 0.4989, 0.8326, 0.5466], ["Si", 0.4996, 0.3327, 0.5476], ["Si", 0.6671, 0.6669, 0.5469], ["Si", 0.8318, 0.9991, 0.5461], ["Si", 0.6664, 0.1673, 0.546], ["Si", 0.8344, 0.5027, 0.5476], ["Si", 0.0005, 0.8334, 0.5463], ["Si", 0.0009, 0.335, 0.5468], ["C", 0.1667, 0.5, 0.5329], ["C", 0.3333, 0.8333, 0.5329], ["C", 0.1667, 1.0, 0.5329], ["C", 0.3333, 0.3333, 0.5329], ["C", 0.5, 0.6667, 0.5329], ["C", 0.5, 0.1667, 0.5329], ["C", 0.6667, 0.5, 0.5329], ["C", 0.8333, 0.8333, 0.5329], ["C", 0.6667, 1.0, 0.5329], ["C", 0.8333, 0.3333, 0.5329], ["C", 0.0, 0.6667, 0.5329], ["C", 0.0, 0.1667, 0.5329], ["Si", 0.1667, 0.5, 0.4913], ["Si", 0.3333, 0.8333, 0.4913], ["Si", 0.1667, 1.0, 0.4913], ["Si", 0.3333, 0.3333, 0.4913], ["Si", 0.5, 0.6667, 0.4913], ["Si", 0.5, 0.1667, 0.4913], ["Si", 0.6667, 0.5, 0.4913], ["Si", 0.8333, 0.8333, 0.4913], ["Si", 0.6667, 1.0, 0.4913], ["Si", 0.8333, 0.3333, 0.4913], ["Si", 0.0, 0.6667, 0.4913], ["Si", 0.0, 0.1667, 0.4913], ["C", 0.1667, 0.6667, 0.4775], ["C", 0.3333, 0.0, 0.4775], ["C", 0.1667, 0.1667, 0.4775], ["C", 0.3333, 0.5, 0.4775], ["C", 0.5, 0.8333, 0.4775], ["C", 0.5, 0.3333, 0.4775], ["C", 0.6667, 0.6667, 0.4775], ["C", 0.8333, 0.0, 0.4775], ["C", 0.6667, 0.1667, 0.4775], ["C", 0.8333, 0.5, 0.4775], ["C", 0.0, 0.8333, 0.4775], ["C", 0.0, 0.3333, 0.4775], ["Si", 0.1667, 0.6667, 0.436], ["Si", 0.3333, 0.0, 0.436], ["Si", 0.1667, 0.1667, 0.436], ["Si", 0.3333, 0.5, 0.436], ["Si", 0.5, 0.8333, 0.436], ["Si", 0.5, 0.3333, 0.436], ["Si", 0.6667, 0.6667, 0.436], ["Si", 0.8333, 0.0, 0.436], ["Si", 0.6667, 0.1667, 0.436], ["Si", 0.8333, 0.5, 0.436], ["Si", 0.0, 0.8333, 0.436], ["Si", 0.0, 0.3333, 0.436], ["C", 1.0, 0.5, 0.4223], ["C", 0.1667, 0.8333, 0.4223], ["C", 0.0, 0.0, 0.4223], ["C", 0.1667, 0.3333, 0.4223], ["C", 0.3333, 0.6667, 0.4223], ["C", 0.3333, 0.1667, 0.4223], ["C", 0.5, 0.5, 0.4223], ["C", 0.6667, 0.8333, 0.4223], ["C", 0.5, 1.0, 0.4223], ["C", 0.6667, 0.3333, 0.4223], ["C", 0.8333, 0.6667, 0.4223], ["C", 0.8333, 0.1667, 0.4223], ["Si", 1.0, 0.5, 0.3807], ["Si", 0.1667, 0.8333, 0.3807], ["Si", 0.0, 0.0, 0.3807], ["Si", 0.1667, 0.3333, 0.3807], ["Si", 0.3333, 0.6667, 0.3807], ["Si", 0.3333, 0.1667, 0.3807], ["Si", 0.5, 0.5, 0.3807], ["Si", 0.6667, 0.8333, 0.3807], ["Si", 0.5, 1.0, 0.3807], ["Si", 0.6667, 0.3333, 0.3807], ["Si", 0.8333, 0.6667, 0.3807], ["Si", 0.8333, 0.1667, 0.3807], ["C", 0.1667, 0.6667, 0.3669], ["C", 0.3333, 0.0, 0.3669], ["C", 0.1667, 0.1667, 0.3669], ["C", 0.3333, 0.5, 0.3669], ["C", 0.5, 0.8333, 0.3669], ["C", 0.5, 0.3333, 0.3669], ["C", 0.6667, 0.6667, 0.3669], ["C", 0.8333, 0.0, 0.3669], ["C", 0.6667, 0.1667, 0.3669], ["C", 0.8333, 0.5, 0.3669], ["C", 0.0, 0.8333, 0.3669], ["C", 0.0, 0.3333, 0.3669], ["H", 0.1667, 0.6667, 0.3434], ["H", 0.3333, 0.0, 0.3434], ["H", 0.1667, 0.1667, 0.3434], ["H", 0.3333, 0.5, 0.3434], ["H", 0.5, 0.8333, 0.3434], ["H", 0.5, 0.3333, 0.3434], ["H", 0.6667, 0.6667, 0.3434], ["H", 0.8333, 0.0, 0.3434], ["H", 0.6667, 0.1667, 0.3434], ["H", 0.8333, 0.5, 0.3434], ["H", 0.0, 0.8333, 0.3434], ["H", 0.0, 0.3333, 0.3434], ["Si", 0.0002, 0.5031, 0.0008], ["Si", 0.1659, 0.8341, 0.0012], ["Si", 0.0039, 0.0023, 0.9986], ["Si", 0.163, 0.335, 0.0005], ["Si", 0.3259, 0.6673, 0.9994], ["Si", 0.335, 0.1798, 0.9986], ["Si", 0.499, 0.506, 0.0014], ["Si", 0.6637, 0.8302, 0.9989], ["Si", 0.5016, 0.006, 0.9992], ["Si", 0.664, 0.3348, 0.0028], ["Si", 0.8312, 0.67, 0.9992], ["Si", 0.8304, 0.1717, 0.9997], ["C", 0.1655, 0.6683, 0.0155], ["C", 0.3341, 0.0074, 0.0119], ["C", 0.166, 0.1682, 0.0137], ["C", 0.3316, 0.5043, 0.0139], ["C", 0.4978, 0.8349, 0.0118], ["C", 0.4998, 0.3394, 0.0148], ["C", 0.6659, 0.6692, 0.0147], ["C", 0.8326, 0.0014, 0.0112], ["C", 0.6653, 0.1683, 0.0153], ["C", 0.8324, 0.5029, 0.0134], ["C", 0.9993, 0.8353, 0.0137], ["C", 0.9968, 0.3347, 0.0139], ["Si", 0.1667, 0.6666, 0.056], ["Si", 0.3337, 0.0019, 0.0546], ["Si", 0.1665, 0.1663, 0.0551], ["Si", 0.3331, 0.5012, 0.0553], ["Si", 0.4995, 0.8333, 0.0546], ["Si", 0.4995, 0.3342, 0.0558], ["Si", 0.6666, 0.6672, 0.0556], ["Si", 0.8334, 0.0001, 0.0544], ["Si", 0.6665, 0.1666, 0.056], ["Si", 0.8335, 0.501, 0.0553], ["Si", 0.9998, 0.8338, 0.0551], ["Si", 0.9993, 0.3334, 0.0553], ["C", 0.1667, 0.5, 0.069], ["C", 0.3333, 0.8333, 0.069], ["C", 0.1667, 1.0, 0.069], ["C", 0.3333, 0.3333, 0.069], ["C", 0.5, 0.6667, 0.069], ["C", 0.5, 0.1667, 0.069], ["C", 0.6667, 0.5, 0.069], ["C", 0.8333, 0.8333, 0.069], ["C", 0.6667, 1.0, 0.069], ["C", 0.8333, 0.3333, 0.069], ["C", 0.0, 0.6667, 0.069], ["C", 0.0, 0.1667, 0.069], ["Si", 0.1667, 0.5, 0.1106], ["Si", 0.3333, 0.8333, 0.1106], ["Si", 0.1667, 1.0, 0.1106], ["Si", 0.3333, 0.3333, 0.1106], ["Si", 0.5, 0.6667, 0.1106], ["Si", 0.5, 0.1667, 0.1106], ["Si", 0.6667, 0.5, 0.1106], ["Si", 0.8333, 0.8333, 0.1106], ["Si", 0.6667, 1.0, 0.1106], ["Si", 0.8333, 0.3333, 0.1106], ["Si", 0.0, 0.6667, 0.1106], ["Si", 0.0, 0.1667, 0.1106], ["C", 0.1667, 0.6667, 0.1245], ["C", 0.3333, 0.0, 0.1245], ["C", 0.1667, 0.1667, 0.1245], ["C", 0.3333, 0.5, 0.1245], ["C", 0.5, 0.8333, 0.1245], ["C", 0.5, 0.3333, 0.1245], ["C", 0.6667, 0.6667, 0.1245], ["C", 0.8333, 0.0, 0.1245], ["C", 0.6667, 0.1667, 0.1245], ["C", 0.8333, 0.5, 0.1245], ["C", 0.0, 0.8333, 0.1245], ["C", 0.0, 0.3333, 0.1245], ["Si", 0.1667, 0.6667, 0.1659], ["Si", 0.3333, 0.0, 0.1659], ["Si", 0.1667, 0.1667, 0.1659], ["Si", 0.3333, 0.5, 0.1659], ["Si", 0.5, 0.8333, 0.1659], ["Si", 0.5, 0.3333, 0.1659], ["Si", 0.6667, 0.6667, 0.1659], ["Si", 0.8333, 0.0, 0.1659], ["Si", 0.6667, 0.1667, 0.1659], ["Si", 0.8333, 0.5, 0.1659], ["Si", 0.0, 0.8333, 0.1659], ["Si", 0.0, 0.3333, 0.1659], ["C", 1.0, 0.5, 0.1796], ["C", 0.1667, 0.8333, 0.1796], ["C", 0.0, 0.0, 0.1796], ["C", 0.1667, 0.3333, 0.1796], ["C", 0.3333, 0.6667, 0.1796], ["C", 0.3333, 0.1667, 0.1796], ["C", 0.5, 0.5, 0.1796], ["C", 0.6667, 0.8333, 0.1796], ["C", 0.5, 1.0, 0.1796], ["C", 0.6667, 0.3333, 0.1796], ["C", 0.8333, 0.6667, 0.1796], ["C", 0.8333, 0.1667, 0.1796], ["Si", 1.0, 0.5, 0.2212], ["Si", 0.1667, 0.8333, 0.2212], ["Si", 0.0, 0.0, 0.2212], ["Si", 0.1667, 0.3333, 0.2212], ["Si", 0.3333, 0.6667, 0.2212], ["Si", 0.3333, 0.1667, 0.2212], ["Si", 0.5, 0.5, 0.2212], ["Si", 0.6667, 0.8333, 0.2212], ["Si", 0.5, 1.0, 0.2212], ["Si", 0.6667, 0.3333, 0.2212], ["Si", 0.8333, 0.6667, 0.2212], ["Si", 0.8333, 0.1667, 0.2212], ["C", 0.1667, 0.6667, 0.2351], ["C", 0.3333, 0.0, 0.2351], ["C", 0.1667, 0.1667, 0.2351], ["C", 0.3333, 0.5, 0.2351], ["C", 0.5, 0.8333, 0.2351], ["C", 0.5, 0.3333, 0.2351], ["C", 0.6667, 0.6667, 0.2351], ["C", 0.8333, 0.0, 0.2351], ["C", 0.6667, 0.1667, 0.2351], ["C", 0.8333, 0.5, 0.2351], ["C", 0.0, 0.8333, 0.2351], ["C", 0.0, 0.3333, 0.2351], ["H", 0.1667, 0.6667, 0.2586], ["H", 0.3333, 0.0, 0.2586], ["H", 0.1667, 0.1667, 0.2586], ["H", 0.3333, 0.5, 0.2586], ["H", 0.5, 0.8333, 0.2586], ["H", 0.5, 0.3333, 0.2586], ["H", 0.6667, 0.6667, 0.2586], ["H", 0.8333, 0.0, 0.2586], ["H", 0.6667, 0.1667, 0.2586], ["H", 0.8333, 0.5, 0.2586], ["H", 0.0, 0.8333, 0.2586], ["H", 0.0, 0.3333, 0.2586], ["O", 0.166, 0.9688, 0.7255], ["O", 0.5691, 0.1035, 0.7929], ["O", 0.3407, 0.9611, 0.6803], ["O", 0.3024, 0.6664, 0.9627], ["Be", 0.8316, 0.769, 0.8855], ["O", 0.4154, 0.3738, 0.7149], ["O", 0.5588, 0.3852, 0.9193], ["O", 0.8407, 0.8581, 0.7493], ["O", 0.7155, 0.3774, 0.7987], ["O", 0.7417, 0.5843, 0.8305], ["O", 0.5267, 0.0318, 0.9634], ["Si", 0.3823, 0.8965, 0.7557], ["Be", 0.6461, 0.0192, 0.7169], ["O", 0.5588, 0.6619, 0.9133], ["Be", 0.1236, 0.0395, 0.7003], ["O", 0.8247, 0.9064, 0.6797], ["Be", 0.5168, 0.3514, 0.9512], ["Si", 0.078, 0.2781, 0.6683], ["O", 0.7854, 0.2639, 0.7571], ["Be", 0.8372, 0.1144, 0.8126], ["O", 0.9556, 0.7083, 0.7247], ["Be", 0.8976, 0.0818, 0.6909], ["O", 0.1279, 0.3274, 0.8737], ["O", 0.3966, 0.1744, 0.8235], ["Be", 0.2897, 0.3384, 0.9496], ["O", 0.5226, 0.9943, 0.7361], ["O", 0.3091, 0.5274, 0.7852], ["O", 0.628, 0.4582, 0.6775], ["O", 0.3132, 0.9817, 0.7751], ["O", 0.1254, 0.6852, 0.6858], ["O", 0.2407, 0.7819, 0.7367], ["O", 0.4854, 0.5182, 0.6355], ["O", 0.9904, 0.003, 0.6345], ["O", 0.8216, 0.0983, 0.7211], ["O", 0.0789, 0.1309, 0.9106], ["O", 0.6686, 0.2081, 0.916], ["O", 0.0559, 0.3234, 0.7514], ["Be", 0.7898, 0.7852, 0.9478], ["Si", 0.1123, 0.7996, 0.8953], ["Si", 0.1518, 0.6667, 0.9506], ["O", 0.3117, 0.385, 0.918], ["Si", 0.5421, 0.511, 0.6984], ["O", 0.23, 0.8138, 0.8711], ["O", 0.5352, 0.7092, 0.8187], ["Be", 0.4233, 0.6916, 0.7959], ["O", 0.136, 0.5139, 0.8359], ["O", 0.7216, 0.5929, 0.8863], ["O", 0.5212, 0.0178, 0.6365], ["O", 0.3308, 0.6698, 0.6384], ["Si", 0.2286, 0.4306, 0.754], ["Si", 0.4031, 0.9133, 0.8647], ["O", 0.1655, 0.3345, 0.9658], ["O", 0.8235, 0.6809, 0.9641], ["O", 0.7791, 0.6135, 0.771], ["O", 0.8093, 0.1859, 0.9641], ["Si", 0.6654, 0.1799, 0.9498], ["Si", 0.3526, 0.4024, 0.7975], ["Be", 0.4274, 0.3143, 0.7436], ["Be", 0.0172, 0.5095, 0.6778], ["Be", 0.5869, 0.532, 0.9065], ["Be", 0.5333, 0.6535, 0.9462], ["Si", 0.813, 0.6983, 0.7399], ["O", 0.6293, 0.8091, 0.6381], ["O", 0.9756, 0.7754, 0.8767], ["O", 0.1662, 0.8122, 0.9659], ["Be", 0.5819, 0.7782, 0.8877], ["O", 0.0112, 0.9947, 0.9626], ["O", 0.8541, 0.7192, 0.6397], ["O", 0.079, 0.0109, 0.7793], ["O", 0.6903, 0.9862, 0.8234], ["O", 0.6015, 0.337, 0.8658], ["Be", 0.543, 0.959, 0.8077], ["O", 0.9627, 0.2356, 0.826], ["O", 0.7181, 0.8145, 0.8653], ["O", 0.1858, 0.8302, 0.6351], ["O", 0.3551, 0.2299, 0.9633], ["O", 0.04, 0.5395, 0.6396], ["Be", 0.0322, 0.5424, 0.8507], ["Be", 0.6784, 0.8882, 0.6673], ["Be", 0.1804, 0.6955, 0.6518], ["O", 0.4143, 0.9298, 0.829], ["O", 0.4944, 0.8497, 0.8798], ["O", 0.9051, 0.1837, 0.664], ["Si", 0.4283, 0.2008, 0.8576], ["O", 0.2962, 0.3197, 0.7646], ["Si", 0.6904, 0.8329, 0.8306], ["O", 0.1487, 0.9343, 0.9176], ["O", 0.5209, 0.4654, 0.7968], ["O", 0.865, 0.8568, 0.9182], ["O", 0.5361, 0.2768, 0.7543], ["Si", 0.2112, 0.2702, 0.8943], ["O", 0.6562, 0.7995, 0.9626], ["O", 0.6981, 0.3382, 0.6373], ["O", 0.8601, 0.4288, 0.6866], ["O", 0.4551, 0.5934, 0.6841], ["O", 0.4408, 0.8256, 0.7807], ["O", 0.6015, 0.194, 0.6847], ["Si", 0.9101, 0.9472, 0.7794], ["Si", 0.1136, 0.3532, 0.8396], ["Si", 0.128, 0.7927, 0.7134], ["O", 0.2471, 0.3372, 0.8245], ["Si", 0.9286, 0.8722, 0.6579], ["O", 0.2968, 0.5475, 0.7298], ["Be", 0.4017, 0.0509, 0.8066], ["O", 0.3124, 0.2291, 0.8742], ["O", 0.0766, 0.9136, 0.6764], ["Be", 0.2415, 0.9727, 0.656], ["Si", 0.6916, 0.514, 0.7984], ["O", 0.1151, 0.6733, 0.9167], ["O", 0.8867, 0.4875, 0.8616], ["O", 0.829, 0.8629, 0.8094], ["O", 0.169, 0.3154, 0.6378], ["Be", 0.6067, 0.2931, 0.9018], ["Be", 0.1842, 0.9898, 0.7609], ["Si", 0.8871, 0.1975, 0.7508], ["Si", 0.7034, 0.3601, 0.6731], ["O", 0.4421, 0.0765, 0.8758], ["Be", 0.2935, 0.53, 0.6973], ["O", 0.5985, 0.9519, 0.6848], ["O", 0.3037, 0.1196, 0.6381], ["Si", 0.6441, 0.25, 0.774], ["O", 0.6685, 0.6289, 0.7201], ["O", 0.1359, 0.437, 0.6835], ["O", 0.0841, 0.1596, 0.6927], ["O", 0.8676, 0.0824, 0.7778], ["Si", 0.7475, 0.5046, 0.8605], ["O", 0.6432, 0.3141, 0.9663], ["Be", 0.4596, 0.6319, 0.6502], ["O", 0.0166, 0.5219, 0.9651], ["Si", 0.0319, 0.9821, 0.9269], ["Si", 0.5072, 0.0316, 0.6719], ["O", 0.4953, 0.5055, 0.9645]]}, "structure_after_r2scan": {"lattice_angstrom": [[9.228, 5.328, 0.0], [-9.228, 5.328, 0.0], [0.0, 0.0, 45.528]], "sites_fractional": [["Si", 0.006, 0.5065, 0.6043], ["Si", 0.1727, 0.8328, 0.5998], ["Si", 0.0028, 0.0013, 0.5994], ["Si", 0.1696, 0.3285, 0.6026], ["Si", 0.3329, 0.6644, 0.6021], ["Si", 0.3295, 0.1564, 0.6042], ["Si", 0.4994, 0.4998, 0.6015], ["Si", 0.6618, 0.8293, 0.6018], ["Si", 0.5021, 0.9994, 0.6013], ["Si", 0.672, 0.3363, 0.6027], ["Si", 0.8374, 0.6751, 0.6032], ["Si", 0.8338, 0.1662, 0.5959], ["C", 0.1682, 0.6645, 0.5873], ["C", 0.3376, 0.9995, 0.5871], ["C", 0.1692, 0.1662, 0.5876], ["C", 0.3306, 0.4972, 0.5878], ["C", 0.4987, 0.8317, 0.5878], ["C", 0.4999, 0.3297, 0.5903], ["C", 0.6691, 0.6671, 0.588], ["C", 0.8317, 0.9984, 0.5877], ["C", 0.6684, 0.1681, 0.5876], ["C", 0.8379, 0.5056, 0.59], ["C", 0.0042, 0.8348, 0.5874], ["C", 0.0021, 0.3349, 0.5902], ["Si", 0.167, 0.6661, 0.5465], ["Si", 0.3341, 1.0, 0.5464], ["Si", 0.1683, 0.167, 0.5466], ["Si", 0.3325, 0.4993, 0.5468], ["Si", 0.4988, 0.8322, 0.5467], ["Si", 0.4996, 0.3323, 0.5478], ["Si", 0.6672, 0.6665, 0.5469], ["Si", 0.8322, 0.9992, 0.5458], ["Si", 0.6664, 0.1667, 0.5459], ["Si", 0.8345, 0.5022, 0.5476], ["Si", 0.0008, 0.8331, 0.5464], ["Si", 0.0008, 0.3344, 0.5467], ["C", 0.1667, 0.5, 0.5329], ["C", 0.3333, 0.8333, 0.5329], ["C", 0.1667, 1.0, 0.5329], ["C", 0.3333, 0.3333, 0.5329], ["C", 0.5, 0.6667, 0.5329], ["C", 0.5, 0.1667, 0.5329], ["C", 0.6667, 0.5, 0.5329], ["C", 0.8333, 0.8333, 0.5329], ["C", 0.6667, 1.0, 0.5329], ["C", 0.8333, 0.3333, 0.5329], ["C", 0.0, 0.6667, 0.5329], ["C", 0.0, 0.1667, 0.5329], ["Si", 0.1667, 0.5, 0.4913], ["Si", 0.3333, 0.8333, 0.4913], ["Si", 0.1667, 1.0, 0.4913], ["Si", 0.3333, 0.3333, 0.4913], ["Si", 0.5, 0.6667, 0.4913], ["Si", 0.5, 0.1667, 0.4913], ["Si", 0.6667, 0.5, 0.4913], ["Si", 0.8333, 0.8333, 0.4913], ["Si", 0.6667, 1.0, 0.4913], ["Si", 0.8333, 0.3333, 0.4913], ["Si", 0.0, 0.6667, 0.4913], ["Si", 0.0, 0.1667, 0.4913], ["C", 0.1667, 0.6667, 0.4775], ["C", 0.3333, 0.0, 0.4775], ["C", 0.1667, 0.1667, 0.4775], ["C", 0.3333, 0.5, 0.4775], ["C", 0.5, 0.8333, 0.4775], ["C", 0.5, 0.3333, 0.4775], ["C", 0.6667, 0.6667, 0.4775], ["C", 0.8333, 0.0, 0.4775], ["C", 0.6667, 0.1667, 0.4775], ["C", 0.8333, 0.5, 0.4775], ["C", 0.0, 0.8333, 0.4775], ["C", 0.0, 0.3333, 0.4775], ["Si", 0.1667, 0.6667, 0.436], ["Si", 0.3333, 0.0, 0.436], ["Si", 0.1667, 0.1667, 0.436], ["Si", 0.3333, 0.5, 0.436], ["Si", 0.5, 0.8333, 0.436], ["Si", 0.5, 0.3333, 0.436], ["Si", 0.6667, 0.6667, 0.436], ["Si", 0.8333, 0.0, 0.436], ["Si", 0.6667, 0.1667, 0.436], ["Si", 0.8333, 0.5, 0.436], ["Si", 0.0, 0.8333, 0.436], ["Si", 0.0, 0.3333, 0.436], ["C", 1.0, 0.5, 0.4223], ["C", 0.1667, 0.8333, 0.4223], ["C", 0.0, 0.0, 0.4223], ["C", 0.1667, 0.3333, 0.4223], ["C", 0.3333, 0.6667, 0.4223], ["C", 0.3333, 0.1667, 0.4223], ["C", 0.5, 0.5, 0.4223], ["C", 0.6667, 0.8333, 0.4223], ["C", 0.5, 1.0, 0.4223], ["C", 0.6667, 0.3333, 0.4223], ["C", 0.8333, 0.6667, 0.4223], ["C", 0.8333, 0.1667, 0.4223], ["Si", 1.0, 0.5, 0.3807], ["Si", 0.1667, 0.8333, 0.3807], ["Si", 0.0, 0.0, 0.3807], ["Si", 0.1667, 0.3333, 0.3807], ["Si", 0.3333, 0.6667, 0.3807], ["Si", 0.3333, 0.1667, 0.3807], ["Si", 0.5, 0.5, 0.3807], ["Si", 0.6667, 0.8333, 0.3807], ["Si", 0.5, 1.0, 0.3807], ["Si", 0.6667, 0.3333, 0.3807], ["Si", 0.8333, 0.6667, 0.3807], ["Si", 0.8333, 0.1667, 0.3807], ["C", 0.1667, 0.6667, 0.3669], ["C", 0.3333, 0.0, 0.3669], ["C", 0.1667, 0.1667, 0.3669], ["C", 0.3333, 0.5, 0.3669], ["C", 0.5, 0.8333, 0.3669], ["C", 0.5, 0.3333, 0.3669], ["C", 0.6667, 0.6667, 0.3669], ["C", 0.8333, 0.0, 0.3669], ["C", 0.6667, 0.1667, 0.3669], ["C", 0.8333, 0.5, 0.3669], ["C", 0.0, 0.8333, 0.3669], ["C", 0.0, 0.3333, 0.3669], ["H", 0.1667, 0.6667, 0.3434], ["H", 0.3333, 0.0, 0.3434], ["H", 0.1667, 0.1667, 0.3434], ["H", 0.3333, 0.5, 0.3434], ["H", 0.5, 0.8333, 0.3434], ["H", 0.5, 0.3333, 0.3434], ["H", 0.6667, 0.6667, 0.3434], ["H", 0.8333, 0.0, 0.3434], ["H", 0.6667, 0.1667, 0.3434], ["H", 0.8333, 0.5, 0.3434], ["H", 0.0, 0.8333, 0.3434], ["H", 0.0, 0.3333, 0.3434], ["Si", 0.9988, 0.4999, 0.0013], ["Si", 0.1648, 0.8307, 0.0012], ["Si", 0.0032, 0.9988, 0.9985], ["Si", 0.1615, 0.3312, 0.0005], ["Si", 0.3254, 0.6643, 0.9996], ["Si", 0.3329, 0.175, 0.9993], ["Si", 0.4996, 0.5022, 0.0016], ["Si", 0.6628, 0.8269, 0.9989], ["Si", 0.5005, 0.0025, 0.9996], ["Si", 0.6633, 0.3315, 0.003], ["Si", 0.8307, 0.6669, 0.9996], ["Si", 0.8302, 0.1693, 0.9999], ["C", 0.1648, 0.6658, 0.0157], ["C", 0.3328, 0.0036, 0.012], ["C", 0.1643, 0.165, 0.0139], ["C", 0.331, 0.5008, 0.0136], ["C", 0.4973, 0.8321, 0.0119], ["C", 0.499, 0.3356, 0.015], ["C", 0.6655, 0.6668, 0.0149], ["C", 0.8323, 0.9989, 0.0108], ["C", 0.6646, 0.1655, 0.0155], ["C", 0.8313, 0.4999, 0.0136], ["C", 0.9991, 0.8329, 0.0137], ["C", 0.9965, 0.3324, 0.0142], ["Si", 0.1665, 0.6662, 0.056], ["Si", 0.3333, 0.0012, 0.0546], ["Si", 0.1661, 0.1656, 0.0551], ["Si", 0.3329, 0.5005, 0.0551], ["Si", 0.4994, 0.8327, 0.0546], ["Si", 0.4995, 0.3336, 0.0559], ["Si", 0.6665, 0.6668, 0.0556], ["Si", 0.8333, 0.9996, 0.0542], ["Si", 0.6663, 0.1662, 0.056], ["Si", 0.8331, 0.5003, 0.0553], ["Si", 0.9998, 0.8334, 0.0551], ["Si", 0.9992, 0.333, 0.0554], ["C", 0.1667, 0.5, 0.069], ["C", 0.3333, 0.8333, 0.069], ["C", 0.1667, 1.0, 0.069], ["C", 0.3333, 0.3333, 0.069], ["C", 0.5, 0.6667, 0.069], ["C", 0.5, 0.1667, 0.069], ["C", 0.6667, 0.5, 0.069], ["C", 0.8333, 0.8333, 0.069], ["C", 0.6667, 1.0, 0.069], ["C", 0.8333, 0.3333, 0.069], ["C", 0.0, 0.6667, 0.069], ["C", 0.0, 0.1667, 0.069], ["Si", 0.1667, 0.5, 0.1106], ["Si", 0.3333, 0.8333, 0.1106], ["Si", 0.1667, 1.0, 0.1106], ["Si", 0.3333, 0.3333, 0.1106], ["Si", 0.5, 0.6667, 0.1106], ["Si", 0.5, 0.1667, 0.1106], ["Si", 0.6667, 0.5, 0.1106], ["Si", 0.8333, 0.8333, 0.1106], ["Si", 0.6667, 1.0, 0.1106], ["Si", 0.8333, 0.3333, 0.1106], ["Si", 0.0, 0.6667, 0.1106], ["Si", 0.0, 0.1667, 0.1106], ["C", 0.1667, 0.6667, 0.1245], ["C", 0.3333, 0.0, 0.1245], ["C", 0.1667, 0.1667, 0.1245], ["C", 0.3333, 0.5, 0.1245], ["C", 0.5, 0.8333, 0.1245], ["C", 0.5, 0.3333, 0.1245], ["C", 0.6667, 0.6667, 0.1245], ["C", 0.8333, 0.0, 0.1245], ["C", 0.6667, 0.1667, 0.1245], ["C", 0.8333, 0.5, 0.1245], ["C", 0.0, 0.8333, 0.1245], ["C", 0.0, 0.3333, 0.1245], ["Si", 0.1667, 0.6667, 0.1659], ["Si", 0.3333, 0.0, 0.1659], ["Si", 0.1667, 0.1667, 0.1659], ["Si", 0.3333, 0.5, 0.1659], ["Si", 0.5, 0.8333, 0.1659], ["Si", 0.5, 0.3333, 0.1659], ["Si", 0.6667, 0.6667, 0.1659], ["Si", 0.8333, 0.0, 0.1659], ["Si", 0.6667, 0.1667, 0.1659], ["Si", 0.8333, 0.5, 0.1659], ["Si", 0.0, 0.8333, 0.1659], ["Si", 0.0, 0.3333, 0.1659], ["C", 1.0, 0.5, 0.1796], ["C", 0.1667, 0.8333, 0.1796], ["C", 0.0, 0.0, 0.1796], ["C", 0.1667, 0.3333, 0.1796], ["C", 0.3333, 0.6667, 0.1796], ["C", 0.3333, 0.1667, 0.1796], ["C", 0.5, 0.5, 0.1796], ["C", 0.6667, 0.8333, 0.1796], ["C", 0.5, 1.0, 0.1796], ["C", 0.6667, 0.3333, 0.1796], ["C", 0.8333, 0.6667, 0.1796], ["C", 0.8333, 0.1667, 0.1796], ["Si", 1.0, 0.5, 0.2212], ["Si", 0.1667, 0.8333, 0.2212], ["Si", 0.0, 0.0, 0.2212], ["Si", 0.1667, 0.3333, 0.2212], ["Si", 0.3333, 0.6667, 0.2212], ["Si", 0.3333, 0.1667, 0.2212], ["Si", 0.5, 0.5, 0.2212], ["Si", 0.6667, 0.8333, 0.2212], ["Si", 0.5, 1.0, 0.2212], ["Si", 0.6667, 0.3333, 0.2212], ["Si", 0.8333, 0.6667, 0.2212], ["Si", 0.8333, 0.1667, 0.2212], ["C", 0.1667, 0.6667, 0.2351], ["C", 0.3333, 0.0, 0.2351], ["C", 0.1667, 0.1667, 0.2351], ["C", 0.3333, 0.5, 0.2351], ["C", 0.5, 0.8333, 0.2351], ["C", 0.5, 0.3333, 0.2351], ["C", 0.6667, 0.6667, 0.2351], ["C", 0.8333, 0.0, 0.2351], ["C", 0.6667, 0.1667, 0.2351], ["C", 0.8333, 0.5, 0.2351], ["C", 0.0, 0.8333, 0.2351], ["C", 0.0, 0.3333, 0.2351], ["H", 0.1667, 0.6667, 0.2586], ["H", 0.3333, 0.0, 0.2586], ["H", 0.1667, 0.1667, 0.2586], ["H", 0.3333, 0.5, 0.2586], ["H", 0.5, 0.8333, 0.2586], ["H", 0.5, 0.3333, 0.2586], ["H", 0.6667, 0.6667, 0.2586], ["H", 0.8333, 0.0, 0.2586], ["H", 0.6667, 0.1667, 0.2586], ["H", 0.8333, 0.5, 0.2586], ["H", 0.0, 0.8333, 0.2586], ["H", 0.0, 0.3333, 0.2586], ["O", 0.1596, 0.9455, 0.7258], ["O", 0.5652, 0.0762, 0.7931], ["O", 0.3428, 0.9541, 0.6803], ["O", 0.3009, 0.6607, 0.9629], ["Be", 0.8275, 0.7518, 0.8857], ["O", 0.4143, 0.3511, 0.7157], ["O", 0.5535, 0.3727, 0.9197], ["O", 0.8336, 0.832, 0.7509], ["O", 0.7138, 0.3509, 0.7995], ["O", 0.7432, 0.5618, 0.8305], ["O", 0.5249, 0.0266, 0.9638], ["Si", 0.377, 0.8682, 0.7564], ["Be", 0.6422, 0.9934, 0.7175], ["O", 0.5559, 0.647, 0.9136], ["Be", 0.1233, 0.0231, 0.7001], ["O", 0.8254, 0.8941, 0.6807], ["Be", 0.5117, 0.3492, 0.9519], ["Si", 0.0742, 0.2638, 0.6689], ["O", 0.7863, 0.2394, 0.7585], ["Be", 0.8261, 0.0841, 0.8134], ["O", 0.948, 0.6845, 0.7259], ["Be", 0.8971, 0.0656, 0.6918], ["O", 0.132, 0.3156, 0.8733], ["O", 0.3939, 0.1518, 0.8236], ["Be", 0.2673, 0.306, 0.949], ["O", 0.5182, 0.9636, 0.7369], ["O", 0.309, 0.495, 0.786], ["O", 0.6218, 0.4439, 0.6771], ["O", 0.3099, 0.9567, 0.7752], ["O", 0.1227, 0.6739, 0.6861], ["O", 0.2322, 0.7563, 0.7376], ["O", 0.488, 0.5157, 0.6356], ["O", 0.9869, 0.9959, 0.6346], ["O", 0.8184, 0.073, 0.7222], ["O", 0.076, 0.1152, 0.9099], ["O", 0.6654, 0.1981, 0.9164], ["O", 0.0548, 0.2924, 0.7525], ["Be", 0.7845, 0.7747, 0.9479], ["Si", 0.1074, 0.783, 0.895], ["Si", 0.1502, 0.6597, 0.951], ["O", 0.306, 0.3653, 0.9184], ["Si", 0.5343, 0.4908, 0.6988], ["O", 0.2239, 0.7952, 0.8708], ["O", 0.5322, 0.679, 0.8188], ["Be", 0.4204, 0.66, 0.796], ["O", 0.123, 0.4822, 0.8335], ["O", 0.7177, 0.5747, 0.8865], ["O", 0.523, 0.013, 0.6365], ["O", 0.329, 0.6601, 0.6389], ["Si", 0.2272, 0.4003, 0.7549], ["Si", 0.3964, 0.8908, 0.8645], ["O", 0.157, 0.3229, 0.9658], ["O", 0.8234, 0.6762, 0.9645], ["O", 0.7633, 0.5816, 0.7709], ["O", 0.8081, 0.1837, 0.9645], ["Si", 0.663, 0.1749, 0.9504], ["Si", 0.3453, 0.3647, 0.7985], ["Be", 0.4279, 0.2878, 0.7437], ["Be", 0.0133, 0.4972, 0.6768], ["Be", 0.5836, 0.5179, 0.9067], ["Be", 0.5319, 0.6428, 0.9466], ["Si", 0.8032, 0.6731, 0.7405], ["O", 0.6507, 0.8239, 0.6369], ["O", 0.9702, 0.7581, 0.8765], ["O", 0.1645, 0.8058, 0.9659], ["Be", 0.5777, 0.7592, 0.8878], ["O", 0.0136, 0.9892, 0.9623], ["O", 0.8545, 0.7112, 0.6394], ["O", 0.0756, 0.9836, 0.78], ["O", 0.6797, 0.9553, 0.8233], ["O", 0.5976, 0.3183, 0.8664], ["Be", 0.5342, 0.9289, 0.8078], ["O", 0.9461, 0.2019, 0.8287], ["O", 0.7132, 0.7931, 0.8657], ["O", 0.1873, 0.8238, 0.6353], ["O", 0.3489, 0.2222, 0.9638], ["O", 0.0396, 0.5323, 0.6397], ["Be", 0.0215, 0.5089, 0.8498], ["Be", 0.6838, 0.884, 0.6669], ["Be", 0.1777, 0.6882, 0.6519], ["O", 0.4064, 0.9047, 0.8288], ["O", 0.4869, 0.826, 0.8793], ["O", 0.9013, 0.169, 0.6656], ["Si", 0.4266, 0.18, 0.8577], ["O", 0.2956, 0.2888, 0.7648], ["Si", 0.685, 0.8058, 0.8309], ["O", 0.1445, 0.9195, 0.9169], ["O", 0.5132, 0.4294, 0.8001], ["O", 0.8613, 0.8431, 0.9182], ["O", 0.5369, 0.2519, 0.7547], ["Si", 0.2105, 0.2534, 0.8939], ["O", 0.6533, 0.7923, 0.9626], ["O", 0.6996, 0.3309, 0.6371], ["O", 0.858, 0.4206, 0.6865], ["O", 0.4388, 0.5662, 0.6851], ["O", 0.4317, 0.7936, 0.7814], ["O", 0.6024, 0.1847, 0.6849], ["Si", 0.9071, 0.9216, 0.7807], ["Si", 0.1025, 0.323, 0.839], ["Si", 0.1198, 0.77, 0.7149], ["O", 0.2268, 0.2953, 0.8231], ["Si", 0.9275, 0.8637, 0.6576], ["O", 0.2907, 0.5218, 0.7316], ["Be", 0.3984, 0.027, 0.8069], ["O", 0.3119, 0.2117, 0.8741], ["O", 0.0753, 0.9038, 0.6757], ["Be", 0.2435, 0.9662, 0.656], ["Si", 0.6855, 0.4847, 0.7992], ["O", 0.1131, 0.6614, 0.917], ["O", 0.8836, 0.4665, 0.8634], ["O", 0.8274, 0.8387, 0.8107], ["O", 0.1656, 0.3091, 0.6383], ["Be", 0.6032, 0.2824, 0.9028], ["Be", 0.1814, 0.9659, 0.7612], ["Si", 0.8847, 0.1702, 0.7519], ["Si", 0.7016, 0.3495, 0.6727], ["O", 0.4387, 0.0546, 0.8755], ["Be", 0.2825, 0.5103, 0.6992], ["O", 0.5981, 0.9407, 0.6848], ["O", 0.3025, 0.1139, 0.6384], ["Si", 0.6428, 0.224, 0.7747], ["O", 0.6609, 0.611, 0.7202], ["O", 0.1291, 0.4224, 0.6843], ["O", 0.0854, 0.1472, 0.6932], ["O", 0.865, 0.0564, 0.7791], ["Si", 0.7455, 0.4853, 0.8612], ["O", 0.6398, 0.3085, 0.9666], ["Be", 0.4289, 0.5969, 0.6517], ["O", 0.0146, 0.5167, 0.9656], ["Si", 0.0285, 0.9675, 0.9269], ["Si", 0.5088, 0.0227, 0.6718], ["O", 0.5037, 0.5008, 0.9649]]}, "definitions": "The barrier for holes is the channel's valence edge less the insulator's, and that for electrons is the insulator's conduction edge less the channel's. By our own rule, the glass's valence edge passes over one filled level for every 20 anions, which in oxides usually puts it 0.2 to 0.7 eV under the highest, and with nitrogen can put it further. Its conduction edge passes over up to as many empty levels that are spread over fewer than ten atoms.", "run_times": ["r²SCAN and HSE06 on the channel's crystal (8 atoms): 8 s on 16 vCPUs (Intel Xeon).", "melt, quench and vibrations of the glass with PET-MAD, 6 runs (130 atoms): 3,384 to 3,526 s each on 4 vCPUs (AMD EPYC).", "r²SCAN relaxation of the glass in the DFT code, 6 runs (130 atoms): 120 to 765 s each on 16 vCPUs (AMD EPYC, Intel Xeon).", "levels of the glass in the DFT code, once with HSE06 and twice with dielectric-dependent PBE0, 6 runs (130 atoms): 273 to 659 s each on 16 vCPUs (AMD EPYC, Intel Xeon).", "melt and quench of the insulator on the channel with PET-MAD, 10 runs (300 atoms): 1,298 to 2,126 s each on 16 vCPUs (AMD EPYC).", "r²SCAN relaxation of the stack in the DFT code, 10 runs (396 atoms): 150 to 310 s each on 16 vCPUs (AMD EPYC, Intel Xeon)."]}